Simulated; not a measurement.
{"formula": "Rh2S3", "space_group": "Pbcn", "property": "relaxed structure and ground state", "method": {"name": "SCAN", "program": "VASP 6.6.1", "in_general": "The crystal is relaxed with density functional theory in VASP, a plane-wave PAW code, using SCAN, a meta-GGA functional, with spin. DFT starts from a learned potential's guess (PET-MAD or PET-OMat) where that lies near the starting structure, and from the starting structure too where the guess goes far. A few collinear magnetic orders are tried wherever a moment survives, and the relaxation keeps the starting symmetry unless such an order lowers it. All this is at 0 K, for perfectly ordered crystals, without zero-point energy, spin–orbit coupling, a Hubbard U or long-range dispersion forces. VASP gives the energies, forces and stresses, and our own optimiser moves the atoms and the cell, with the stress corrected for the finite cutoff."}, "structure": {"cell": {"a": 8.499, "b": 5.995, "c": 6.151}, "sites": [["Rh", "8d", 0.1061, 0.2487, 0.0331], ["S", "4c", 0, 0.5484, 0.25], ["S", "8d", 0.1513, 0.1094, 0.3941]], "relaxed_in": "SCAN", "starting_structure": "a measured one from the Crystallography Open Database", "before_relaxation": {"space_group": "Pbcn", "cell": {"a": 8.462, "b": 5.985, "c": 6.138}, "sites": [["Rh", "8d", 0.1065, 0.2483, 0.0338], ["S", "4c", 0, 0.5475, 0.25], ["S", "8d", 0.1518, 0.1094, 0.393]]}}, "values": {"volume_Å3_per_atom": 15.67, "density_g_per_cm3": 6.4, "formation_energy_eV_per_atom": -0.648, "band_gap_eV": 0.61, "least_direct_gap_eV": 0.61, "magnetic_order": "none"}, "measured": ["Measured at an unlisted temperature: a = 8.462 Å, b = 5.985 Å and c = 6.138 Å (Parthé et al., Acta Crystallographica, 1967; COD 9007492). The relaxed volume is 0.8% larger. In the measured cell, the relaxed fractional coordinates put every atom within 0.01 Å of its measured place."], "notes_on_the_results": {"notes": ["Relaxed Rh₂S₃: space group Pbcn, 20 atoms in the primitive cell, 15.67 Å³ per atom, 6.40 g/cm³", "Neighbours: Rh has 6 S at 2.31 to 2.41 Å [RhS₆ octahedron, angles 79 to 108°]. S1 has 4 Rh (2 at 2.31 and 2 at 2.41 Å). S2 has 4 Rh at 2.34 to 2.40 Å. The shortest Rh–Rh distance is 3.22 Å.", "Formation energy: −0.648 eV per atom, from fcc Rh (space group Fm-3m) and orthorhombic S₈ (space group Fddd).", "Magnetism: no moments survive from a start with parallel spins.", "Band gap (SCAN): 0.61 eV, direct, at Γ."]}, "run_times": {"this_calculation": ["VASP, SCAN single point (20 atoms, 3×3×3 k-mesh, spin-polarised, light settings): 8.2 min on 4 vCPUs (AMD EPYC).", "VASP, SCAN single point, 2 runs (20 atoms): 3.0 min (72 k-points) and 5.9 min (64 k-points) on 16 vCPUs (AMD EPYC).", "The learned potential PET-OMat, finite-difference Hessian to precondition DFT's relaxation (20 atoms): 10 s on 4 vCPUs (Intel Xeon).", "VASP, SCAN relaxation (20 atoms, 36 k-points, 5 steps): 16 min on 16 vCPUs (AMD EPYC).", "VASP, SCAN single point with band energies (20 atoms, 72 k-points, bands at 113 k-points): 15 min on 16 vCPUs (AMD EPYC).", "Together these used 11 vCPU-hours."]}}